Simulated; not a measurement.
{"formula": "ZnIn2Ga8", "space_group": "P4/mmm", "property": "electric field gradients and quadrupole couplings", "method": {"name": "r²SCAN", "program": "dft", "known_error": "In our tests on 74 crystals, 83 quadrupole couplings of various elements lay typically 10% from the measured ones, and within 25% four times in five, though small ones can be far off."}, "notes": ["The gradients are for atoms at rest. Vzz is the tensor's principal value of largest size. A coupling is the size of eQVzz/h, for the isotope's tabulated quadrupole moment Q (Stone, IAEA, INDC(NDS)-0833, 2021). A site's number counts its element's sites in the structure's order.", "Spin–orbit coupling is left out, which can move the gradients at and beside In. In our tests it moved some heavy elements' by next to nothing, and Bi's in Bi₂Se₃ by over half."], "caution": "Some of these results are doubtful; see the notes after them.", "values": {"sites": {"Zn": {"Vzz_1e21_V_per_m2": -0.91, "asymmetry": 0.0, "isotope": "67Zn", "quadrupole_coupling_size_MHz": 2.68, "highest_NQR_line_MHz": 0.803}, "In": {"Vzz_1e21_V_per_m2": 0.36, "asymmetry": 0.0, "isotope": "115In", "quadrupole_coupling_size_MHz": 6.66, "highest_NQR_line_MHz": 1.11}, "Ga1": {"Vzz_1e21_V_per_m2": 5.1, "asymmetry": 0.24, "Vzz_axis": "along c", "isotope": "69Ga", "quadrupole_coupling_size_MHz": 21.1, "highest_NQR_line_MHz": 10.6}, "Ga2": {"Vzz_1e21_V_per_m2": 0.05, "asymmetry": 0.0, "Vzz_axis": "along c", "isotope": "69Ga", "quadrupole_coupling_size_MHz": 0.198, "highest_NQR_line_MHz": 0.099}, "Ga3": {"Vzz_1e21_V_per_m2": 1.85, "asymmetry": 0.78, "Vzz_axis": "along c", "isotope": "69Ga", "quadrupole_coupling_size_MHz": 7.65, "highest_NQR_line_MHz": 4.19}}}, "structure": {"cell": {"a": 3.941, "c": 14.119}, "sites": [["Zn", "1a", 0, 0, 0], ["In", "2g", 0, 0, 0.3337], ["Ga", "2e", 0, 0.5, 0.5], ["Ga", "2h", 0.5, 0.5, 0.2559], ["Ga", "4i", 0, 0.5, 0.1211]], "relaxed_in": "r²SCAN", "starting_structure": "a calculated one from the Alexandria database"}, "ground_state": {"method": "r²SCAN", "program": "dft", "energy_above_hull_meV_per_atom": 103, "magnetic_order": "none"}, "notes_on_the_results": {"notes": ["At Ga2, a coarser mesh of k-points changes the gradient by 18%.", "At Ga3, a coarser mesh of k-points changes the gradient by 6%.", "By Löwdin's projections, Ga1's p orbital along the axis of Vzz holds 0.54 electrons, and the two across it 0.63 each on average; Ga2's p orbital along the axis of Vzz holds 0.63 electrons, and the two across it 0.66 each on average; Ga3's p orbital along the axis of Vzz holds 0.70 electrons, and the two across it 0.68 each on average. These counts move charge from anions to cations, so they compare only between sites with like neighbours, and to about 0.03 electron. In our tests an imbalance of under 0.2 electron followed the gradient poorly.", "At Zn and In, a coarser mesh of k-points may change the gradient by up to a quarter, or by 0.04 × 10²¹ V/m² where it is small.", "The remaining notes are on the crystal's structure and ground state.", "The crystal's relaxation moved far from the starting structure."]}, "run_times": {"this_property": ["r²SCAN single point with electric field gradients (11 atoms, 864 k-points): 10 s on 16 vCPUs (AMD EPYC).", "r²SCAN single point with electric field gradients (11 atoms, 392 k-points): 26 s on 4 vCPUs (AMD EPYC).", "r²SCAN single point (11 atoms, 392 k-points): 34 s on 4 vCPUs (AMD EPYC).", "Together these used 6.7 vCPU-minutes."]}}